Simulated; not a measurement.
{"material": "BaSi on InGaP₂(110)", "family": "metallic compounds on III–V and II–VI semiconductors", "design": {"semiconductor": "InGaP2", "face": "(110)", "contact": "BaSi"}, "name": "BaSi on InGaP₂(110)", "semiconductor": "InGaP2", "semiconductor_face": "(110)", "contact": "BaSi", "contact_structure": "relaxed from COD 2311051", "contact_space_group": "Cmcm", "spin": "none, so any magnetic order is left out", "terminating_element": null, "segregated_element": null, "method": "Periodic cells of alternating semiconductor and contact, each with two interfaces and its own orientation of the contact, which takes the strain. The learned potential PET-MAD chose each cell's endings and arrangement. Our DFT code then relaxed all but the semiconductor's middle in r²SCAN (PAW, 480 eV). A barrier joins r²SCAN's Fermi level to the bulk's HSE06 band edges through the electrostatic potential in that middle, with spin–orbit coupling in the valence edge. It and the interface energy are means of the cell's two interfaces. The interface energy is against the bulk semiconductor and the strained contact, whose strain energy is the learned potential's, at the chemical potentials given, which are in the middle of any range that is left free, and against the pure element for any added atoms. That with no reservoir has each cell at the potentials that favour it least, of those that the two crystals allow with the difference between the two mixed elements held as given. A relaxation has settled once its forces are under 0.12 eV/Å and the next step promises under 0.03 eV, or once they are under 0.35 eV/Å and two steps have gained under 0.03 eV.", "check_against_measurements": {"summary": "This method failed its comparison with measurements on such contacts. Against 47 published barriers of cleanly laid contacts on III–V crystals, nearly all pure metals and two on an antimony-covered face, it was 0.30 eV off (root mean square), and 0.19 eV too low on average. The difference between two contacts on one crystal was 0.22 eV off, which is worse than the 0.17 eV of predicting none, though the difference between two semiconductors under one metal did beat that. These compounds, the ordered alloys and interface energies are unchecked. So these values are this method's, and aren't known to be a real contact's.", "properties": {}}, "notes": ["every interface is clean and at 0 K; the search lets the outer 3 to 4 Å of each crystal mix, which for a reactive metal can take up most or all of the contact, as that may be only 11 Å thick", "the search is short and can miss the lowest arrangement, and the barriers have no image lowering or band bending", "the k-mesh is shifted to leave out the zone's centre, so states at a band's very edge aren't sampled; a negative barrier means that the Fermi level lies in the band, and its size is rough", "VASP supplied the band edges' small steps from the k-mesh to the true extrema, and the spin–orbit shift", "the two mixed elements' chemical potentials differ as the energies of formation of InP and GaP do, or as nearly as the contact allows", "InGaP₂ is an ordered crystal, which stands for the alloy with equal parts"], "caution": "Some of these results are doubtful; see the notes after them.", "electron_barrier_eV": 0.47, "hole_barrier_eV": 1.27, "hse06_band_gap_eV": 1.73, "interface_energy_J_per_m2": -0.33, "interface_energy_with_no_reservoir_J_per_m2": -0.03, "values_are": "means over the cells", "cells_without_a_result": 0, "barrier_standard_error_eV": 0.14, "barrier_standard_error_is": "from the 0.14 eV by which such a contact's cells usually scatter", "chemical_potentials_against_the_elements_eV": {"In": -0.35, "Ga": -0.64, "P": -0.35, "Ba": -0.53, "Si": -0.53}, "cells": [{"contact_face": "(001)", "contact_strains_percent": [5.4, -5.2], "area_angstrom2": 91.5, "formula": "Ba21Ga28In28P58Si16", "electron_barrier_eV": 0.47, "hole_barrier_eV": 1.27, "interface_energy_J_per_m2": -0.33, "rough_electron_barriers_at_the_semiconductors_upper_and_lower_faces_from_the_field_in_its_middle_eV": [0.41, 0.52], "k_mesh": [4, 4, 1], "largest_force_eV_per_angstrom": 0.099, "relaxation_settled": true, "thickest_mixed_layer_angstrom": 2.1, "contact_atoms": 37, "contact_atoms_over_3.6_angstrom_from_the_semiconductors": 16, "structure_from_the_learned_potential": {"lattice_angstrom": [[8.004, 5.714, 0.0], [-8.004, 5.714, 0.0], [-1.01, -3.045, 41.432]], "species": ["Si", "Si", "Si", "Ba", "Ba", "Ba", "P", "P", "P", "Ba", "Ba", "Ba", "P", "P", "Ga", "P", "Ga", "Ga", "Ga", "In", "P", "In", "P", "P", "P", "In", "In", "P", "P", "P", "Ga", "Ga", "Ga", "Ga", "P", "In", "In", "In", "In", "P", "P", "P", "P", "Ga", "P", "Ga", "P", "Ga", "P", "Ga", "P", "P", "In", "P", "In", "P", "In", "P", "In", "Ga", "P", "Ga", "P", "Ga", "P", "Ga", "P", "P", "In", "P", "In", "P", "In", "P", "In", "Ga", "P", "Ga", "P", "Ga", "P", "Ga", "P", "P", "In", "P", "In", "P", "In", "P", "In", "Ga", "P", "Ga", "P", "Ga", "P", "Ga", "P", "P", "P", "P", "P", "In", "In", "In", "In", "Ga", "Ga", "Ga", "Ga", "P", "P", "P", "P", "In", "In", "In", "P", "P", "In", "Ba", "Ba", "Ba", "P", "Si", "Ba", "Ba", "Si", "P", "Ba", "Si", "Si", "Si", "Si", "Si", "Ba", "Ba", "Ba", "Si", "Si", "Si", "Ba", "Ba", "Ba", "Si", "Si", "Si", "Ba", "Ba", "Ba"], "cartesian_positions_angstrom": [[-3.896, 4.294, -18.008], [-1.302, 10.204, -18.011], [1.783, 4.554, -17.486], [4.459, 6.78, -17.417], [-6.214, 6.706, -17.414], [-0.587, 7.126, -17.092], [-3.227, 5.614, -16.294], [-0.017, 10.132, -16.155], [1.996, 5.863, -15.482], [4.531, 3.63, -15.333], [-0.639, 3.89, -15.145], [2.692, 9.124, -15.108], [5.832, 7.03, -14.273], [-5.985, 7.2, -14.222], [-0.067, 11.528, -14.145], [-1.738, 7.159, -13.991], [-3.814, 6.031, -13.931], [0.546, 6.47, -13.473], [3.595, 6.363, -13.468], [-2.05, 2.823, -12.083], [-4.059, 4.406, -12.11], [1.994, 2.838, -12.049], [0.041, 4.464, -12.035], [0.1, 10.218, -12.079], [3.981, 4.438, -12.028], [-1.894, 8.672, -11.962], [1.938, 8.351, -11.936], [6.01, 7.027, -10.056], [-2.0, 7.034, -10.025], [-5.98, 7.046, -10.029], [-4.008, 5.716, -10.055], [0.04, 11.459, -10.038], [-0.027, 5.683, -9.961], [4.02, 5.681, -9.972], [2.002, 6.968, -9.876], [-2.01, 2.841, -8.011], [-1.987, 8.56, -7.993], [2.014, 2.859, -7.998], [2.002, 8.619, -7.949], [-3.988, 4.422, -8.043], [-0.007, 10.144, -8.038], [-0.008, 4.381, -7.993], [4.022, 4.394, -7.992], [-4.002, 5.714, -6.003], [2.001, 7.021, -6.003], [8.004, 5.714, -6.003], [-2.001, 7.021, -6.003], [0.0, 5.714, -6.003], [6.003, 7.021, -6.003], [4.002, 5.714, -6.003], [-6.003, 7.021, -6.003], [-4.002, 4.406, -4.002], [2.001, 8.57, -4.002], [0.0, 10.119, -4.002], [-2.001, 8.57, -4.002], [0.0, 4.406, -4.002], [-2.001, 2.857, -4.002], [4.002, 4.406, -4.002], [2.001, 2.857, -4.002], [-4.002, 5.714, -2.001], [2.001, 7.021, -2.001], [8.004, 5.714, -2.001], [-2.001, 7.021, -2.001], [0.0, 5.714, -2.001], [6.003, 7.021, -2.001], [4.002, 5.714, -2.001], [-6.003, 7.021, -2.001], [-4.002, 4.406, 0.0], [2.001, 8.57, 0.0], [0.0, 10.119, 0.0], [-2.001, 8.57, 0.0], [0.0, 4.406, 0.0], [-2.001, 2.857, 0.0], [4.002, 4.406, 0.0], [2.001, 2.857, 0.0], [-4.002, 5.714, 2.001], [2.001, 7.021, 2.001], [8.004, 5.714, 2.001], [-2.001, 7.021, 2.001], [0.0, 5.714, 2.001], [6.003, 7.021, 2.001], [4.002, 5.714, 2.001], [-6.003, 7.021, 2.001], [-4.002, 4.406, 4.002], [2.001, 8.57, 4.002], [0.0, 10.119, 4.002], [-2.001, 8.57, 4.002], [0.0, 4.406, 4.002], [-2.001, 2.857, 4.002], [4.002, 4.406, 4.002], [2.001, 2.857, 4.002], [-4.002, 5.714, 6.003], [2.001, 7.021, 6.003], [8.004, 5.714, 6.003], [-2.001, 7.021, 6.003], [0.0, 5.714, 6.003], [6.003, 7.021, 6.003], [4.002, 5.714, 6.003], [-6.003, 7.021, 6.003], [-4.004, 4.381, 7.945], [-0.002, 4.384, 7.944], [4.053, 4.407, 8.02], [-0.063, 10.121, 8.034], [1.948, 8.588, 7.962], [2.038, 2.865, 7.983], [-2.002, 2.81, 8.038], [-2.01, 8.465, 8.134], [-4.102, 5.528, 9.971], [0.046, 5.555, 9.955], [4.072, 5.728, 9.996], [-0.078, 11.415, 10.038], [2.039, 7.024, 10.01], [-6.063, 7.023, 10.038], [6.02, 7.185, 10.216], [-2.037, 6.901, 10.279], [2.563, 9.147, 11.407], [1.513, 3.398, 11.491], [-1.658, 3.923, 11.936], [3.856, 4.392, 11.997], [0.118, 10.098, 12.067], [-2.017, 8.555, 12.451], [-4.945, 6.332, 13.124], [0.999, 6.529, 13.093], [5.845, 6.465, 13.313], [3.418, 8.727, 13.842], [0.356, 2.801, 13.813], [3.498, 3.935, 15.222], [0.625, 9.504, 15.281], [-2.085, 7.433, 15.232], [0.591, 4.461, 15.258], [-2.326, 4.117, 15.545], [3.335, 7.329, 15.686], [0.635, 1.305, 15.632], [-2.065, 8.725, 17.439], [3.282, 8.712, 17.674], [0.646, 3.133, 17.206], [6.032, 6.462, 17.673], [-4.782, 6.512, 17.573], [0.565, 6.468, 17.448], [-2.084, 7.345, 19.517], [3.268, 7.255, 19.612], [0.6, 1.476, 20.026], [-1.985, 3.821, 19.76], [3.217, 3.851, 19.638], [0.604, 9.562, 19.631], [-2.035, 8.698, 21.587], [3.266, 8.535, 21.65], [0.714, 2.896, 21.927], [6.033, 6.415, 21.93], [-4.729, 6.25, 21.713], [0.489, 6.334, 21.719]]}, "structure_relaxed_in_r2scan": {"lattice_angstrom": [[8.004, 5.714, 0.0], [-8.004, 5.714, 0.0], [-0.947, -3.173, 41.403]], "species": ["Si", "Si", "Si", "Ba", "Ba", "Ba", "P", "P", "P", "Ba", "Ba", "Ba", "P", "P", "Ga", "P", "Ga", "Ga", "Ga", "In", "P", "In", "P", "P", "P", "In", "In", "P", "P", "P", "Ga", "Ga", "Ga", "Ga", "P", "In", "In", "In", "In", "P", "P", "P", "P", "Ga", "P", "Ga", "P", "Ga", "P", "Ga", "P", "P", "In", "P", "In", "P", "In", "P", "In", "Ga", "P", "Ga", "P", "Ga", "P", "Ga", "P", "P", "In", "P", "In", "P", "In", "P", "In", "Ga", "P", "Ga", "P", "Ga", "P", "Ga", "P", "P", "In", "P", "In", "P", "In", "P", "In", "Ga", "P", "Ga", "P", "Ga", "P", "Ga", "P", "P", "P", "P", "P", "In", "In", "In", "In", "Ga", "Ga", "Ga", "Ga", "P", "P", "P", "P", "In", "In", "In", "P", "P", "In", "Ba", "Ba", "Ba", "P", "Si", "Ba", "Ba", "Si", "P", "Ba", "Si", "Si", "Si", "Si", "Si", "Ba", "Ba", "Ba", "Si", "Si", "Si", "Ba", "Ba", "Ba", "Si", "Si", "Si", "Ba", "Ba", "Ba"], "cartesian_positions_angstrom": [[-3.912, 4.284, -18.135], [-1.368, 10.224, -18.03], [1.807, 4.618, -17.489], [4.445, 6.882, -17.412], [-6.062, 6.691, -17.362], [-0.654, 7.094, -17.112], [-3.054, 5.249, -16.258], [-0.001, 10.129, -16.223], [1.984, 5.923, -15.445], [4.562, 3.781, -15.311], [-0.359, 3.694, -15.097], [2.614, 9.093, -15.075], [5.878, 7.011, -14.266], [-5.96, 7.198, -14.22], [-0.06, 11.477, -14.149], [-1.809, 7.222, -14.046], [-3.81, 6.002, -13.991], [0.403, 6.504, -13.434], [3.671, 6.417, -13.342], [-2.088, 2.84, -12.104], [-4.095, 4.414, -12.118], [1.981, 2.856, -12.051], [-0.005, 4.464, -12.024], [0.116, 10.196, -12.069], [3.981, 4.431, -11.978], [-1.903, 8.68, -11.976], [1.927, 8.263, -11.973], [5.989, 7.031, -10.062], [-2.0, 7.03, -10.034], [-5.995, 7.047, -10.034], [-4.012, 5.716, -10.084], [0.016, 11.46, -10.061], [-0.026, 5.677, -9.95], [4.009, 5.676, -9.942], [1.993, 6.951, -9.861], [-2.028, 2.837, -8.027], [-1.981, 8.552, -8.011], [2.005, 2.852, -8.012], [1.996, 8.62, -7.97], [-3.997, 4.434, -8.039], [-0.012, 10.152, -8.033], [-0.019, 4.371, -7.974], [4.02, 4.378, -7.965], [-4.002, 5.714, -6.003], [2.001, 7.021, -6.003], [8.004, 5.714, -6.003], [-2.001, 7.021, -6.003], [0.0, 5.714, -6.003], [6.003, 7.021, -6.003], [4.002, 5.714, -6.003], [-6.003, 7.021, -6.003], [-4.002, 4.406, -4.002], [2.001, 8.57, -4.002], [0.0, 10.119, -4.002], [-2.001, 8.57, -4.002], [0.0, 4.406, -4.002], [-2.001, 2.857, -4.002], [4.002, 4.406, -4.002], [2.001, 2.857, -4.002], [-4.002, 5.714, -2.001], [2.001, 7.021, -2.001], [8.004, 5.714, -2.001], [-2.001, 7.021, -2.001], [0.0, 5.714, -2.001], [6.003, 7.021, -2.001], [4.002, 5.714, -2.001], [-6.003, 7.021, -2.001], [-4.002, 4.406, 0.0], [2.001, 8.57, 0.0], [0.0, 10.119, 0.0], [-2.001, 8.57, 0.0], [0.0, 4.406, 0.0], [-2.001, 2.857, 0.0], [4.002, 4.406, 0.0], [2.001, 2.857, 0.0], [-4.002, 5.714, 2.001], [2.001, 7.021, 2.001], [8.004, 5.714, 2.001], [-2.001, 7.021, 2.001], [0.0, 5.714, 2.001], [6.003, 7.021, 2.001], [4.002, 5.714, 2.001], [-6.003, 7.021, 2.001], [-4.002, 4.406, 4.002], [2.001, 8.57, 4.002], [0.0, 10.119, 4.002], [-2.001, 8.57, 4.002], [0.0, 4.406, 4.002], [-2.001, 2.857, 4.002], [4.002, 4.406, 4.002], [2.001, 2.857, 4.002], [-4.002, 5.714, 6.003], [2.001, 7.021, 6.003], [8.004, 5.714, 6.003], [-2.001, 7.021, 6.003], [0.0, 5.714, 6.003], [6.003, 7.021, 6.003], [4.002, 5.714, 6.003], [-6.003, 7.021, 6.003], [-3.997, 4.38, 7.932], [-0.014, 4.381, 7.936], [4.052, 4.407, 8.018], [-0.06, 10.127, 8.026], [1.955, 8.592, 7.965], [2.032, 2.872, 7.987], [-2.004, 2.804, 8.051], [-2.003, 8.461, 8.157], [-4.083, 5.52, 9.986], [0.063, 5.494, 10.01], [4.044, 5.735, 10.014], [-0.078, 11.45, 10.034], [2.027, 7.047, 9.993], [-6.061, 7.051, 10.026], [5.99, 7.181, 10.227], [-2.017, 6.89, 10.296], [2.508, 9.192, 11.347], [1.421, 3.428, 11.472], [-1.93, 3.828, 12.004], [3.793, 4.397, 11.998], [0.117, 10.128, 12.034], [-2.035, 8.557, 12.453], [-4.97, 6.397, 13.08], [1.016, 6.543, 13.084], [5.863, 6.356, 13.347], [3.535, 8.738, 13.722], [0.23, 2.838, 13.783], [3.475, 3.917, 15.228], [0.715, 9.532, 15.203], [-2.009, 7.465, 15.217], [0.593, 4.5, 15.199], [-2.311, 4.174, 15.53], [3.379, 7.364, 15.6], [0.68, 1.348, 15.603], [-2.031, 8.807, 17.413], [3.296, 8.767, 17.615], [0.66, 3.162, 17.271], [6.057, 6.495, 17.62], [-4.75, 6.54, 17.555], [0.594, 6.505, 17.348], [-2.038, 7.338, 19.462], [3.29, 7.288, 19.53], [0.626, 1.493, 19.916], [-1.93, 3.827, 19.755], [3.23, 3.893, 19.676], [0.601, 9.584, 19.581], [-2.03, 8.671, 21.555], [3.281, 8.518, 21.576], [0.726, 2.881, 21.885], [6.115, 6.365, 21.924], [-4.732, 6.233, 21.661], [0.472, 6.274, 21.73]]}}], "notes_on_the_results": {"notes": ["in its cell the two crystals have mixed, so the interface isn't abrupt: the barrier there is that of the mixed layer found, and not of the contact's own crystal and face, and the interface energy includes the heat of that reaction, as far as this thin cell and short search let it go", "the search could add or remove atoms at the chemical potentials given, as if from a reservoir, and the interface energy includes what that gained; had the two crystals been their only source, with pure elements left over or the alloy's proportions shifted, the same cells would give −0.03 J/m², or less if those elements reacted in turn"]}, "run_times": ["structure search with the learned potential PET-MAD (151 atoms): 353 s on 16 vCPUs (Intel Xeon).", "r²SCAN relaxation in our DFT code (151 atoms): 696 s on 16 vCPUs (Intel Xeon).", "r²SCAN single point in our DFT code (151 atoms): 306 s on 60 vCPUs (AMD EPYC)."]}